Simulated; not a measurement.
{"material": "amorphous Zr₇₈Al₂₂", "family": "amorphous metals", "design": {"base": "Zr", "second": "Al", "second_percent": 22, "third": null, "third_percent": 0, "fourth": null, "fourth_percent": 0}, "nominal_atomic_percent": {"Al": 22.0, "Zr": 78.0}, "method": "One cell of this glass, which learned potentials quenched from the melt and DFT then relaxed. One cell's values scatter about the glass's. So fast a quench leaves more disorder than a real glass has, and the composition may really crystallise or unmix. VASP then calculated the cells in r²SCAN at one k-point, without spin. A cell counts as relaxed if no force is over 0.15 eV/Å. For the moduli, our DFT code relaxed the atoms of this cell further, to a tolerance of 0.01 eV/Å, in r²SCAN at one k-point, at VASP's volume and with spin treated as in VASP. Atoms moved by up to 0.65 Å, so the moduli are of a slightly different structure from the other values'. Our DFT code then relaxed the atoms again under each of six strains, at ±1%. A cell gives no moduli if an atom then moves by over 0.15 Å. One k-point is coarse for a metal, so a finer mesh could move the moduli either way. The moduli are Voigt's averages, an upper bound. Neighbours are counted within the mean of their solid-angle shells, and their means are over the atoms. The mean bond length averages each kind of bond's median. The formation energy is from the elements' crystals and molecules, whose runs had their own cutoff and k-meshes, with no correction.", "check_against_measurements": {"summary": "Against measurements on amorphous metals, this method's mean error, and its root-mean-square error in a change, were: density 3% high and 9% (31 cases); Young's modulus 9% low and 17% (58 cases, and 2 with no value). Over amorphous materials of all sorts, they were 1% high and 2% for 50 bond lengths, and 1% high and 13% for 53 coordination numbers. No formation energy or thermal conductivity was compared. Magnetisations were compared almost only for alloys rich in Fe, Co and Ni. The spins start parallel, so a dilute alloy can keep a moment here and really be no ferromagnet, as Co₄₅Y₅₅ did, with 0.12 T. Moduli for which DFT relaxed the atoms under strain, as here, weren't compared with measurements. In those that were, a learned potential proposed how the atoms shift, which relaxes them less fully, and so gives stiffer values. So this record's method is probably further below measured moduli, on average, than that comparison shows.", "properties": {"density": {"bar": "missed, with an error in a change of 9%, against a bar of 5.5% and 80% for predicting no change", "least_change_taken_as_resolved": "10%"}, "Young's modulus": {"bar": "unchecked", "least_change_taken_as_resolved": "22%"}}}, "atoms_in_the_cell": {"Al": 22, "Zr": 78}, "density_g_per_cm3": 5.895, "youngs_modulus_gpa": 67.064, "mean_coordination": 12.12, "mean_bond_length_angstrom": 3.131, "formation_energy_ev_per_atom": -0.109, "bulk_modulus_gpa": 94.722, "shear_modulus_gpa": 24.263, "failures": [], "structure_from_the_learned_potential": {"cubic_cell_side_angstrom": 12.96, "positions_angstrom": {"Al": [[5.241, 10.247, 2.44], [8.266, 6.319, 5.287], [9.674, 4.601, 12.648], [5.043, 9.086, 9.671], [0.176, 11.15, 3.48], [2.396, 2.437, 1.237], [11.577, 1.9, 6.431], [3.237, 0.168, 6.837], [3.064, 3.961, 3.426], [1.44, 2.118, 7.323], [11.734, 7.912, 9.973], [9.698, 12.397, 9.51], [5.238, 5.582, 3.623], [0.848, 3.281, 9.709], [12.864, 2.409, 2.15], [1.389, 1.352, 11.544], [4.031, 9.338, 12.101], [5.185, 3.799, 10.971], [9.9, 9.773, 11.615], [6.005, 3.464, 8.271], [8.858, 2.564, 3.027], [7.901, 11.461, 7.3]], "Zr": [[10.203, 4.112, 5.244], [5.535, 5.786, 6.462], [8.076, 3.926, 10.356], [4.026, 12.891, 1.96], [12.55, 6.3, 4.702], [5.05, 10.793, 7.183], [5.253, 0.596, 4.691], [11.155, 10.852, 1.135], [3.15, 11.294, 4.44], [10.526, 12.194, 6.677], [2.083, 10.284, 7.285], [8.546, 12.495, 12.292], [11.926, 6.436, 12.701], [11.426, 0.715, 3.862], [6.964, 5.702, 12.527], [7.163, 3.37, 5.438], [10.453, 1.042, 1.087], [7.204, 10.945, 9.924], [11.023, 4.573, 2.269], [4.309, 11.885, 9.893], [0.769, 12.86, 1.195], [1.583, 8.784, 4.805], [11.972, 1.22, 9.113], [12.314, 10.581, 8.77], [8.475, 0.634, 5.141], [8.991, 9.213, 5.752], [3.991, 3.02, 6.083], [2.037, 7.387, 0.032], [6.173, 6.316, 9.467], [12.762, 4.581, 7.292], [2.359, 11.652, 12.009], [2.073, 1.164, 3.961], [10.656, 6.995, 7.225], [11.91, 9.577, 5.681], [2.915, 7.197, 2.855], [11.965, 12.361, 11.566], [2.382, 4.131, 11.857], [7.436, 2.527, 0.253], [1.962, 9.122, 10.029], [0.422, 3.376, 4.766], [6.704, 1.114, 10.316], [9.882, 1.884, 11.158], [4.399, 1.41, 12.399], [9.143, 6.862, 10.559], [5.683, 2.679, 2.79], [12.374, 3.269, 12.427], [12.89, 9.457, 12.239], [7.034, 8.676, 11.756], [7.983, 10.221, 1.223], [9.024, 2.037, 7.961], [4.74, 8.552, 4.944], [12.818, 8.326, 2.191], [4.09, 6.605, 11.133], [0.409, 12.523, 6.101], [6.133, 0.728, 7.423], [9.843, 10.983, 3.655], [3.645, 7.694, 7.744], [10.184, 7.579, 3.49], [3.597, 1.885, 9.4], [4.382, 4.613, 0.916], [2.415, 10.091, 1.632], [5.686, 11.524, 12.724], [8.497, 5.198, 7.815], [7.231, 8.09, 3.339], [6.952, 8.347, 7.471], [7.443, 12.956, 2.24], [9.584, 9.484, 8.699], [3.147, 4.777, 8.553], [9.252, 7.526, 0.705], [0.897, 6.142, 10.289], [0.952, 5.08, 1.812], [11.083, 4.587, 9.724], [1.455, 12.548, 9.177], [2.505, 5.775, 5.588], [7.882, 5.137, 2.531], [5.277, 7.66, 1.119], [6.795, 10.986, 4.654], [0.567, 7.646, 7.589]]}}, "structure_relaxed_by_dft": {"cubic_cell_side_angstrom": 12.95, "positions_angstrom": {"Al": [[5.263, 10.179, 2.365], [8.272, 6.417, 5.344], [9.69, 4.653, 12.566], [5.013, 9.073, 9.706], [0.288, 11.13, 3.478], [2.385, 2.434, 1.262], [11.618, 1.893, 6.4], [3.215, 0.142, 6.873], [3.138, 3.941, 3.476], [1.377, 2.1, 7.343], [11.661, 7.909, 10.024], [9.63, 12.434, 9.484], [5.309, 5.63, 3.59], [0.769, 3.286, 9.725], [12.822, 2.358, 2.237], [1.364, 1.342, 11.496], [3.981, 9.279, 12.132], [5.121, 3.808, 10.979], [9.932, 9.728, 11.628], [5.985, 3.502, 8.302], [8.859, 2.556, 2.985], [7.915, 11.714, 7.383]], "Zr": [[10.151, 4.08, 5.265], [5.525, 5.772, 6.487], [8.031, 3.887, 10.346], [4.065, 12.851, 1.961], [12.497, 6.288, 4.806], [5.097, 10.786, 7.205], [5.218, 0.718, 4.642], [11.272, 10.738, 1.154], [3.292, 11.244, 4.453], [10.568, 12.22, 6.669], [2.101, 10.274, 7.265], [8.548, 12.528, 12.211], [11.997, 6.426, 12.657], [11.457, 0.557, 3.876], [6.956, 5.638, 12.605], [7.194, 3.403, 5.404], [10.484, 0.866, 1.122], [7.2, 10.846, 9.918], [10.986, 4.504, 2.215], [4.288, 11.915, 9.812], [0.793, 12.854, 1.174], [1.577, 8.739, 4.816], [11.914, 1.219, 9.107], [12.269, 10.472, 8.657], [8.485, 0.645, 5.133], [8.94, 9.419, 5.824], [3.913, 3.017, 6.131], [2.093, 7.215, 0.089], [6.155, 6.283, 9.53], [12.646, 4.545, 7.32], [2.455, 11.702, 11.988], [2.072, 1.165, 3.931], [10.674, 7.099, 7.264], [11.833, 9.608, 5.54], [2.944, 7.19, 2.855], [11.925, 12.297, 11.54], [2.258, 4.126, 11.868], [7.497, 2.532, 0.257], [1.94, 9.137, 9.98], [0.471, 3.396, 4.794], [6.682, 1.016, 10.199], [9.868, 1.888, 11.134], [4.408, 1.44, 12.4], [9.021, 6.867, 10.518], [5.72, 2.723, 2.745], [12.327, 3.181, 12.511], [0.059, 9.44, 12.213], [6.999, 8.651, 11.86], [8.02, 10.305, 1.132], [9.0, 2.019, 7.865], [4.807, 8.527, 4.927], [12.91, 8.264, 2.194], [3.95, 6.594, 11.04], [0.439, 12.485, 6.111], [6.026, 0.834, 7.316], [9.669, 10.927, 3.565], [3.659, 7.706, 7.724], [10.228, 7.616, 3.518], [3.527, 1.854, 9.405], [4.313, 4.619, 0.92], [2.435, 10.093, 1.61], [5.629, 11.512, 12.621], [8.537, 5.225, 7.85], [7.337, 8.175, 3.319], [6.932, 8.302, 7.485], [7.371, 0.053, 2.216], [9.577, 9.568, 8.739], [3.144, 4.719, 8.562], [9.297, 7.545, 0.725], [0.915, 6.18, 10.147], [0.943, 5.017, 1.938], [11.053, 4.63, 9.827], [1.387, 12.453, 9.164], [2.519, 5.828, 5.583], [7.967, 5.173, 2.606], [5.303, 7.559, 1.12], [6.697, 11.064, 4.624], [0.589, 7.636, 7.443]]}}, "run_times": ["tight r²SCAN relaxation in our DFT code, 6 runs (100 atoms): 22 to 66 s each on 16 vCPUs (AMD EPYC, Intel Xeon).", "r²SCAN relaxations in our DFT code at a strain of each sign, 27 runs (100 atoms): 45 to 135 s each on 16 vCPUs (AMD EPYC, Intel Xeon)."]}